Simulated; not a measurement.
{"formula": "Li2AgAsO4", "space_group": "I-42m", "property": "electric field gradients and quadrupole couplings", "method": {"name": "r²SCAN", "program": "dft", "known_error": "In our tests on 74 crystals, 83 quadrupole couplings of various elements lay typically 10% from the measured ones, and within 25% four times in five, though small ones can be far off."}, "notes": ["The gradients are for atoms at rest. Vzz is the tensor's principal value of largest size. A coupling is the size of eQVzz/h, for the isotope's tabulated quadrupole moment Q (Stone, IAEA, INDC(NDS)-0833, 2021).", "The remaining notes are on the crystal's structure and ground state.", "r²SCAN puts Cu's and Ag's filled d levels too high, so such a compound's gap is typically 0.8 to 1.5 eV too narrow, and can close."], "values": {"sites": {"Li": {"Vzz_1e21_V_per_m2": 0.14, "asymmetry": 0.0, "isotope": "7Li", "quadrupole_coupling_size_MHz": 0.135, "highest_NQR_line_MHz": 0.067}, "Ag": {"Vzz_1e21_V_per_m2": 7.68, "asymmetry": 0.0}, "As": {"Vzz_1e21_V_per_m2": -0.99, "asymmetry": 0.0, "Vzz_axis": "along c", "isotope": "75As", "quadrupole_coupling_size_MHz": 7.42, "highest_NQR_line_MHz": 3.71}, "O": {"Vzz_1e21_V_per_m2": 11.9, "asymmetry": 0.14, "isotope": "17O", "quadrupole_coupling_size_MHz": 7.39, "highest_NQR_line_MHz": 2.21}}}, "structure": {"cell": {"a": 4.942, "c": 7.62}, "sites": [["Li", "4d", 0, 0.5, 0.25], ["Ag", "2a", 0, 0, 0], ["As", "2b", 0, 0, 0.5], ["O", "8i", 0.1956, 0.1956, 0.368]], "relaxed_in": "r²SCAN", "starting_structure": "a calculated one from the Alexandria database"}, "ground_state": {"method": "r²SCAN", "program": "dft", "energy_above_hull_meV_per_atom": 22, "magnetic_order": "none"}, "notes_on_the_results": {"notes": ["By Löwdin's projections, As's p orbital along the axis of Vzz holds 0.68 electrons, and the two across it 0.69 each on average. These counts move charge from anions to cations, so they compare only between sites with like neighbours, and to about 0.03 electron. In our tests an imbalance of under 0.2 electron followed the gradient poorly."]}, "run_times": {"this_property": ["r²SCAN single point with electric field gradients (8 atoms, 432 k-points): 10 s on 4 vCPUs (Intel Xeon).", "r²SCAN single point (8 atoms, 432 k-points): 14 s on 4 vCPUs (Intel Xeon).", "Together these used 96 vCPU-seconds."]}}